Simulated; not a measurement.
{"formula": "Tl2MgFeF6", "space_group": "Immm", "property": "relaxed structure and formation energy", "method": {"name": "r²SCAN+U (U = 2.5 eV on Fe)", "program": "our DFT code", "known_error": "On oxides and halides with a U in our tests, it missed measured formation enthalpies by 0.03 eV per atom and volumes by 1% on average. Its competing phases and elements may have used any of our builds. Put on one zero, their energies agreed within 0.13 meV per atom in nine of ten, but about one magnetic run in fifty ended in another state."}, "notes": ["A learned potential took the relaxation's first steps, and DFT finished it. No distortion of lower symmetry was looked for, except any that an order of spins or orbitals brings, so the crystal may be unstable against one.", "The values with spin–orbit coupling rest on a further run, with no atom moved and the spins started along c. All the others leave it out. In our tests on six compounds, our DFT code and VASP differed by 0.01 eV per atom on average in the coupling's effect on the formation energy.", "The hull is built from a list of measured and predicted phases of these elements, in the same method. Most of those were relaxed by a learned potential and then loosely by DFT, which in a few left the potential's cell as it was.", "The energies of the metals with a U, and of O₂, F₂ and Cl₂, each have a shift that is fitted to measured formation enthalpies.", "In our tests on fluorides of Cr and Co, the method favoured the metal's higher valence by about 0.2 eV per metal atom, which bears on the energy above the hull.", "A label such as F1 counts that element's sites, in the structure's order.", "The formation energy is relative to hcp Tl, hcp Mg, Fe's fitted energy and F₂'s fitted energy.", "Our list of phases has no other structure of this formula, so none was compared.", "Its gap is called direct or indirect in the zone of the magnetic cell, which is twice as large as the crystal's primitive cell and folds its bands.", "In our tests on five chlorides and bromides, the gap in r²SCAN with a U was up to 1.5 eV too narrow. We have tested no fluoride, whose gap may be several eV too narrow.", "With spin–orbit coupling a gap in r²SCAN+U is usually too narrow, so it needn't be nearer the real one than the gap without.", "r²SCAN+U can choose the wrong magnetic order, or give one to a crystal that really has none."], "caution": "Some of these results are doubtful; see the notes after them.", "values": {"formation_energy_eV_per_atom": -2.7, "energy_above_hull_meV_per_atom": 0, "band_gap_eV": 2.92, "gap_is_direct": true, "least_direct_gap_eV": 2.92, "density_g_per_cm3": 7.11, "volume_Å3_per_atom": 14.08, "magnetic_order": "antiferromagnetic", "kind_of_order_is_decided_in_this_method": true, "net_moment_μB_per_formula_unit": 0.0, "formation_energy_with_spin_orbit_eV_per_atom": -2.66, "band_gap_with_spin_orbit_eV": 2.73, "dimensions_of_bonding": 3, "is_polar": false, "nearest_neighbours_Å": {"Mg–F": 2.01, "Fe–F": 2.09, "Tl–F": 2.88}, "neighbours": {"Tl": "12 F (2 at 2.88, 4 at 2.92 and 6 at 2.93 Å) [TlF₁₂ cuboctahedron]", "Mg": "6 F (2 at 2.01 and 4 at 2.02 Å) [MgF₆ octahedron]", "Fe": "6 F (4 at 2.09 and 2 at 2.15 Å) [FeF₆ octahedron]", "F1": "1 Mg at 2.01 Å, 1 Fe at 2.15 Å and 4 Tl (2 at 2.88 and 2 at 2.93 Å)", "F2": "1 Mg at 2.02 Å, 1 Fe at 2.09 Å and 4 Tl (2 at 2.92 and 2 at 2.93 Å)"}, "shortest_distances_of_other_pairs_Å": {"Tl–Fe": 3.55, "Tl–Mg": 3.57}, "lowest_mixture_of_other_formulas": [{"formula": "TlFeF3", "space_group": "Cmmm", "share_of_atoms": 0.5, "formation_energy_eV_per_atom": -2.315, "structure_is_from": "the Materials Project"}, {"formula": "TlMgF3", "space_group": "Pm-3m", "share_of_atoms": 0.5, "formation_energy_eV_per_atom": -3.081, "structure_is_from": "the Materials Project"}], "energy_above_that_mixture_meV_per_atom": -1}, "structure": {"cell": {"a": 5.763, "b": 5.863, "c": 8.336}, "sites": [["Tl", "4i", 0, 0, 0.2521], ["Mg", "2b", 0, 0.5, 0.5], ["Fe", "2d", 0.5, 0, 0.5], ["F", "4j", 0.5, 0, 0.2416], ["F", "8n", 0.2506, 0.243, 0]], "relaxed_in": "r²SCAN+U (U = 2.5 eV on Fe)", "before_relaxation": {"source": "a calculated one from the Alexandria database", "space_group": "Immm", "cell": {"a": 5.86, "b": 5.95, "c": 8.458}, "sites": [["Tl", "4i", 0, 0, 0.252], ["Mg", "2b", 0, 0.5, 0.5], ["Fe", "2d", 0.5, 0, 0.5], ["F", "4j", 0.5, 0, 0.2421], ["F", "8n", 0.2509, 0.2438, 0]]}}, "notes_on_the_results": {"notes": ["The lowest orders that were compared lie within 1 meV per magnetic atom of each other, so in this method the crystal would order only below about 10 K, if at all, unless other pairs of spins couple more strongly.", "Through its 12 F, Tl shares faces with 6 Tl, 4 Mg and 4 Fe, and corners with 12 Tl. Through its 6 F, Mg shares faces with 8 Tl, and corners with 6 Fe. Through its 6 F, Fe shares faces with 8 Tl, and corners with 6 Mg.", "Occupations of the d shells' natural orbitals, out of 1 for each spin, with U = 2.5 eV on Fe: Fe, majority 1.00 × 5 and minority 0.99, 0.08, 0.06, 0.03, 0.02.", "The electrons with a U may settle in several states, and this is the lowest that a search found in this cell."]}, "run_times": {"relaxation_and_ground_state": ["The learned potential PET-OMat, first guess at the structure, which DFT may not use (10 atoms): 10 s on 4 vCPUs (AMD EPYC).", "Our DFT code, r²SCAN+U single point, 13 runs: from 5 s (10 atoms, 48 k-points, light settings) to 17 s (20 atoms, 32 k-points, spin-polarised, light settings) on 4 vCPUs (Intel Xeon), summing to 2.5 min.", "Our DFT code, r²SCAN+U search for the lowest filling of the orbitals, 2 runs (spin-polarised, light settings): 11 s (20 atoms, 8 k-points) and 24 s (10 atoms, 16 k-points) on 4 vCPUs (Intel Xeon).", "Our DFT code, r²SCAN+U relaxation (10 atoms, 4×4×4 k-mesh, spin-polarised, 7 steps): 22 s on 4 vCPUs (Intel Xeon).", "Our DFT code, r²SCAN+U relaxation, 3 runs (spin-polarised, 2 steps): from 14 s (10 atoms, 384 k-points) to 28 s (20 atoms, 192 k-points) on 16 vCPUs (Intel Xeon), summing to 63 s.", "Our DFT code, r²SCAN+U single point with band energies, 3 runs (20 atoms, spin-polarised): from 9 s (30 k-points, bands at 10 k-points) to 32 s (192 k-points, bands at 77 k-points) on 16 vCPUs (Intel Xeon), summing to 61 s.", "Our DFT code, r²SCAN+U+SOC single point with band energies, 2 runs (20 atoms, 30 k-points): 15 s (bands at 10 k-points) and 62 s (with a search for the band edges over many further k-points) on 16 vCPUs.", "Together these used 68 vCPU-minutes."]}}